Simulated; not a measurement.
{"formula": "Er2HfS5", "space_group": "Pnma", "property": "point defect", "of": {"defect": "Hf vacancy"}, "method": {"name": "HSE06 supercell at one k-point, with the atoms held where r²SCAN left them after a search in PBEsol, and corrected for its size", "program": "VASP 6.6.1, with our DFT code for the band gap and the permittivities, and pydefect 0.10.1 for the correction"}, "notes": ["Charges from +4 to −4 were calculated, in a supercell of 64 atoms whose images lie 10.5 Å apart. There, at one mean-value k-point, away from Γ, VASP relaxed 79 defect structures with PBEsol, and then, with r²SCAN, the best at each charge that the defect held. A relaxation stops, often at its first step in the second functional, once it is predicted to gain under 4 meV more in the first or 8 meV in the second, and that gain is counted. One that runs out of steps may have up to 50 meV left. The size correction (after Kumagai and Oba) uses a static permittivity of 16.8 to 19.1 by axis.", "At a charge of −2 or above, the vacancy's holes can bond the anions around it in many ways. So further starting structures brought those anions together, or moved one towards the empty site. The most promising new structures, if any, were also relaxed in r²SCAN, and count where it finds them clearly lower. A still lower one isn't ruled out.", "The remaining notes are on the crystal's structure and ground state.", "Er is calculated as trivalent, with its 4f electrons held in the core, so their moment and levels are left out. Its PAW file is pslibrary's, regenerated with an added f projector that was set by agreement with VASP.", "The gap in r²SCAN is typically 20 to 30% too narrow, by our tests.", "The ground state's values with spin–orbit coupling are our DFT code's without it, plus the changes that VASP finds in r²SCAN, since our DFT code can't add it with our PAW files that hold 4f electrons in the core."], "caution": "Some of these results are doubtful; see the notes after them.", "values": {"host_band_gap_eV": 2.08, "stable_charges": [2, 0, -2, -4], "further_charges_may_be_stable": true, "transition_levels": [{"charges": "+2/0", "above_valence_band_eV": 0.63, "below_conduction_band_eV": 1.45}, {"charges": "0/-2", "above_valence_band_eV": null, "below_conduction_band_eV": null}, {"charges": "-2/-4", "above_valence_band_eV": null, "below_conduction_band_eV": null}]}, "structure": {"cell": {"a": 11.498, "b": 7.657, "c": 7.207}, "sites": [["Er", "8d", 0.1793, 0.003, 0.0191], ["Hf", "4c", 0.4951, 0.25, 0.0757], ["S", "4c", 0.2078, 0.25, 0.3081], ["S", "4c", 0.3193, 0.25, 0.8299], ["S", "4c", 0.497, 0.25, 0.4485], ["S", "8d", 0.0956, 0.036, 0.6598]], "relaxed_in": "r²SCAN", "starting_structure": "a calculated one from the Materials Project"}, "ground_state": {"method": "r²SCAN", "program": "our DFT code", "energy_above_hull_meV_per_atom": 25, "magnetic_order_without_4f_moments": "none"}, "notes_on_the_results": {"notes": ["VASP then ran HSE06 on nine of the defect's structures and on the perfect cell, with the atoms held. Those are the states that were stable in r²SCAN or might become so, and the hybrid hasn't tested any other charge. The valence-band top is the perfect cell's highest level, moved by r²SCAN's step from its k-point to the true top, and the gap of 2.1 eV is HSE06's by our DFT code. These values leave out spin–orbit coupling, which narrows the ground state's gap by 0.05 eV. The 4f electrons of Er are held in the core, so any band edge, level or trapping that they would bring is left out.", "A hybrid can put a charge's structures and spins in another order than r²SCAN does, and tends to favour bonds between anions. So any other one that r²SCAN had relaxed was to be repeated too, if by r²SCAN's differences of energy it would come within 0.2 eV of being stable in HSE06, within 0.5 eV at a charge that HSE06 hadn't yet run, or within 0.8 eV where it has more such bonds than r²SCAN's choice. That added three runs, at a charge of +2 and 0, but none of them changes the stable states.", "As the Fermi level rises through the gap, the defect's charge goes from +2 to 0, then −2, then −4. (+2/0) lies 0.63 eV above the valence-band top and 1.45 eV below the conduction-band bottom. It takes more than one electron at once, but there the charge +1 lies 0.08 eV higher, so near that a negative U isn't shown.", "At a charge of −4, its 7 nearest S (at first 2.50 to 2.69 Å away) move by up to 0.3 Å outwards. At a charge of −2, one S atom nearby moves 1.4 Å, and then has 1 S at 2.07 Å. At a charge of 0, one S atom nearby moves 2.4 Å, into the empty site, and then has 2 S at 2.09 Å. At a charge of +2, one S atom nearby moves 2.9 Å, into the empty site, and then has 3 S at 2.11 to 2.26 Å.", "At a charge of +2 it has in effect become S on Hf's site beside a vacancy of S. No barrier to that change was calculated, so a plain vacancy may persist, with other levels. Only the nearest neighbours are listed, so longer bonds may be left out.", "The study in r²SCAN has these doubts, which the hybrid hasn't tested. With the Fermi level at the conduction-band bottom, Er on Hf's site and a distant vacancy of Er together cost 2.3 eV less, so there this vacancy may turn into such a pair.", "Separate calculations, on this crystal or similar ones, suggest that, at a charge of 0, −1, −2, −3 or −4, the vacancy may have a lower structure than this search found. So the values that this is estimated to change most aren't given, and others may be off by some tenths of an eV. The other values and notes are for the structures that were found, which may persist behind a barrier that wasn't calculated."], "on_the_method": {"known_error": "This sort of defect wasn't checked systematically, but donors' levels deeper than 0.1 eV were 0.3 eV from measured ones on average, and anion vacancies' 0.5 eV."}}, "run_times": {"this_property": ["Our DFT code, r²SCAN single point (32 atoms, 18 k-points): 33 s on 4 vCPUs (Intel Xeon).", "Our DFT code, HSE06 single point (32 atoms, 18 k-points): 3.0 min on 32 vCPUs (Intel Xeon).", "Our DFT code, r²SCAN single point with band energies (32 atoms, 32 k-points, bands at 4 k-points): 16 s on 16 vCPUs (AMD EPYC).", "Our DFT code, r²SCAN DFPT Γ-point phonons, permittivity and Born charges with their ground state (32 atoms, 24 k-points, 144-point k-mesh for the field's response in a reduced basis): 31 min on 16 vCPUs (AMD EPYC).", "pydefect, finite-size charge corrections, 94 runs: 2 to 7 s each on 4 vCPUs, summing to 4.5 min.", "Its runs, timed or not, include those on the perfect crystal, and the semilocal search for the defect's structures."]}}